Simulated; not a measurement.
{"formula": "Li3Co3MnO8", "space_group": "C2/m", "property": "magnetic ground state among collinear orders", "method": {"name": "r²SCAN+U (U = 2.3 eV on Co and 1.7 eV on Mn)", "program": "dft", "known_error": "On oxides and halides with a U in our tests, it told rightly whether a magnet has a net moment or is an antiferromagnet in 158 of 184, missed measured ordered moments by 0.3 μB on average, and gave an order to 10 of 11 that really have none. Its competing phases and elements may have used any of our builds. Put on one zero, their energies agreed within 0.13 meV per atom in nine of ten, but about one magnetic run in fifty ended in another state."}, "notes": ["The moments are spins alone, and a site's is that within a sphere whose radius is about 0.4 of its atom's shortest bond.", "In our tests on oxides, the gap in r²SCAN with a U missed measured ones by 0.5 eV on average, and was about as often too wide as too narrow."], "caution": "Some of these results are doubtful; see the notes after them.", "structure": {"cell": {"a": 9.728, "b": 5.602, "c": 5.702, "beta": 123.56}, "sites": [["Li", "2a", 0, 0, 0], ["Li", "4e", 0.25, 0.25, 0], ["Co", "2c", 0, 0, 0.5], ["Co", "4f", 0.25, 0.25, 0.5], ["Mn", "2d", 0, 0.5, 0.5], ["O", "4i", 0.233, 0, 0.7108], ["O", "4i", 0.2632, 0, 0.2812], ["O", "8j", 0.0125, 0.2494, 0.287]], "relaxed_in": "r²SCAN+U (U = 2.3 eV on Co and 1.7 eV on Mn)", "starting_structure": "a calculated one from the Materials Project"}, "values": {"magnetic_order": "antiferromagnetic", "kind_of_order_is_decided_in_this_method": true, "net_moment_μB_per_formula_unit": 0.0, "site_moments_μB": {"Mn": [2.65, -2.65]}, "list_of_orders": [{"order": "the ground state's order (spins opposed in 2/3 of the Mn–Mn pairs at 5.61 Å, all at 5.70 Å and half at 5.78 Å)", "energy_meV_per_magnetic_atom": -2.7}, {"order": "spins opposed in 2/3 of the Mn–Mn pairs at 5.61 Å, none at 5.70 Å and half at 5.78 Å", "energy_meV_per_magnetic_atom": -2.5}, {"order": "spins opposed in 2/3 of the Mn–Mn pairs at 5.61 Å, none at 5.70 Å and all at 5.78 Å", "energy_meV_per_magnetic_atom": -1.2}, {"order": "spins opposed in 2/3 of the Mn–Mn pairs at 5.61 Å, all at 5.70 Å and none at 5.78 Å", "energy_meV_per_magnetic_atom": -1.1}, {"order": "parallel spins", "energy_meV_per_magnetic_atom": 0}]}, "ground_state": {"method": "r²SCAN+U", "program": "dft", "energy_above_hull_meV_per_atom": 37}, "notes_on_the_results": {"notes": ["By their coarse meshes of k-points, the list's energies can be several meV off.", "Spins are opposed in 2/3 of the Mn–Mn pairs at 5.61 Å and in all at 5.70 Å. The spins form alternating (1 1 −1) layers, 4.0 Å apart.", "This is the lowest state found from 12 collinear starts. The list's distances and energies, per Mn, are from rougher runs with fewer k-points, on the structure relaxed from parallel spins. With the full k-points, and relaxed only where that promised a gain, this state lies 2.7 meV per Mn below parallel spins. Relaxing this order promised next to no gain, so its structure is the one to which the parallel start relaxed. The list leaves out further states, from −0.6 up.", "A run that starts from free atoms' orbitals, with high parallel spins, ends instead in another insulating state. That lies 242 meV per atom above the lowest state that a search of the orbitals finds, with both on a starting guess that a learned potential had relaxed and DFT hadn't."]}}